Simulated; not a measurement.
{"formula": "WSeS", "space_group": "P-3m1", "property": "band gap", "method": {"name": "HSE06, without phonons or spin–orbit coupling, but for the values that name the coupling", "program": "our DFT code", "known_error": "In our tests on 150 semiconductors to which it gave 1 to 4 eV, HSE06 missed the measured gap by 0.3 eV on average, and was up to about 1 eV too narrow in ionic ones."}, "notes": ["HSE06's band edges were sought on its k-mesh, at points where the ground state's bands lie at or near their edges, and where its own levels pointed to a narrower gap. So a place that symmetry doesn't fix is usually taken from those bands, and is only rough.", "The change that spin–orbit coupling makes to the gap is from HSE06 made self-consistent with it.", "In our tests on 16 gaps under 4 eV, HSE06 with the coupling was 0.2 eV narrower than measured on average, and it can be 1 eV narrower in an ionic crystal.", "Coordinates of k are in the reciprocal axes of the conventional cell."], "caution": "The crystal's structure or ground state is in some doubt; see the notes after the results.", "values": {"band_gap_eV": 1.39, "gap_type": "indirect", "valence_top_at": "Γ", "conduction_bottom_at": "near k = (0.18, 0.18, 0)", "least_direct_gap_eV": 2.11, "least_direct_gap_at": "K", "band_gap_with_spin_orbit_eV": 1.33, "least_direct_gap_with_spin_orbit_eV": 1.88}, "measured": ["Measured on WSSe (P3m1): optical gap 1.84 eV (film, 1 layer, photoluminescence band centre).", "Measured on WSeS (alloy, P63/mmc): optical gap 1.77 eV (1 layer, micro-photoluminescence peak).", "Measured on WSeS (P3m1): optical gap 1.9 eV (film, 1 layer, 0 K, photoluminescence)."], "structure": {"cell": {"a": 3.234, "c": 12.829}, "sites": [["W", "2d", "1/3", "2/3", 0.2402], ["Se", "2d", "1/3", "2/3", 0.6274], ["S", "2d", "1/3", "2/3", 0.879]], "relaxed_in": "r²SCAN+rVV10", "starting_structure": "a calculated one from the Materials Project"}, "ground_state": {"method": "r²SCAN+rVV10", "program": "our DFT code", "energy_above_hull_meV_per_atom": 11, "band_gap_eV": 0.98, "band_gap_with_spin_orbit_eV": 0.93, "magnetic_order": "none"}, "notes_on_the_results": {"notes": ["The remaining notes are on the crystal's structure and ground state.", "Only estimates put some other structures of this formula higher, so one may still be lower. They rest on stored DFT results in VASP's r²SCAN+rVV10, shifted by a fit to the scale of our DFT code's r²SCAN+rVV10. Only the shift depends on structures that a learned potential relaxed."]}, "run_times": {"this_property": ["Our DFT code, HSE06 single point with band energies, 2 runs (6 atoms): 12 s (36 k-points, bands at 1 k-point) and 75 s (225 k-points, bands at 3 k-points) on 16 vCPUs.", "Our DFT code, HSE06 single point (6 atoms, 225 k-points): 34 s on 16 vCPUs (AMD EPYC).", "Our DFT code, HSE06+SOC single point with band energies (6 atoms, 36 k-points, bands at 1 k-point): 55 s on 16 vCPUs (AMD EPYC).", "Together these used 47 vCPU-minutes."]}}